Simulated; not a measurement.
{"property": "adsorption energy", "adsorbate": "SiH2Cl2", "adsorbate_name": "dichlorosilane", "adsorbate_formula": "H2Cl2Si", "surface": "bare Ag(111)", "series": ["Adsorption of SiH2Cl2 on the close-packed faces of bare metals, changing the metal"], "definition": "The energy of the slab with one adsorbate, less those of the relaxed clean slab and the free adsorbate, so that a negative one means binding. It has no zero-point, thermal or spin–orbit term.", "method": "Plane-wave PAW DFT, with a dipole correction and Gaussian smearing of 0.2 eV, extrapolated to none. r²SCAN+rVV10 relaxed the slabs at a cutoff of 570 eV with a shifted 2×2 mesh, and their energies are single points with a shifted 4×4 mesh. rev-vdW-DF2 and vdW-DF2 each relaxed the lowest structure and its references again, with no search of its own (so a looser form may be lower in it) and with the slab scaled to its own lattice, at 510 eV (570 for vdW-DF2). The free adsorbate is in a box, at Γ with 0.01 eV of smearing. The DFT code's cutoffs are the middle of a smooth edge, and its single points have its search for lower electronic states. The slab's runs have no spin.", "slab": "The slab was cut from the bulk crystal, with 4 atomic layers. The lowest 2 are held at the bulk's places. Its cell has 64 Ag, and one adsorbate on one side, which is 0.87 per nm².", "search": "The learned potential PET-MAD with D3 and another learned potential proposed poses from 208 starts and 48 further moves. DFT took a few steps in 10 trials, and went on to relax 2. The search was for the whole molecule, and didn't look for its reactions, whose products may lie much lower. Starts were put in contact, so a barrier may lie between the gas and a structure here.", "known_errors": "Against 16 measured energies of NH₃ and small organic molecules on Cu, Ag, Au and Pt, r²SCAN+rVV10 failed our check. It missed them by 0.22 eV on average (31% of their mean), always binding too strongly, and changes between like cases by 0.22 eV (42%). The other methods' errors in the energies were 11% in rev-vdW-DF2, 34% in vdW-DF2 and 55% in RPBE (4 cases). None of those adsorbates had Cl or Si. Against the RPA on its own structures, on Cu, Ru, Mo and TiN, r²SCAN+rVV10 bound molecules more strongly by 0.42 eV on average (44%, in 38 cases), and atoms and radicals by 0.45 eV (12%, in 17). rev-vdW-DF2 did so by 21% and 13%. In 70 random cases, two searches that were at least as thorough as this one differed by over 0.05 eV in five (by up to 1.2 eV, or about 50%), and in a sixth only one of them found a minimum with the molecule whole. So a lower structure is missed in a few per cent or more. In 25 cases, 1.3 to 2 times the area moved the energy by 0.02 eV on average (1%), and 0.19 at most. On ten metallic faces two more held layers moved CO's and O's energies by 0.06 eV on average (2%), and by 0.13 at most.", "adsorption_energy_eV": {"r²SCAN+rVV10": -0.48, "rev-vdW-DF2": -0.35, "vdW-DF2": -0.31}, "agreement": "The 3 functionals agree on the sign. They span 0.17 eV, or 35% of r²SCAN+rVV10's value.", "in_r²SCAN+rVV10": {"geometry": {"about": "A bond here is a distance within 0.4 Å of the sum of two covalent radii, or 0.3 Å with H.", "binding": "No atom of it is within bonding distance of the surface, and it has no ordinary hydrogen bond.", "pair_that_comes_nearest_to_a_bond_ang": {"adsorbate Cl to surface Ag": 3.19}, "height_of_its_lowest_Cl_over_the_outermost_Ag_ang": 3.17, "its_most_changed_bonds_free_and_adsorbed_ang": {"Si–H": [[1.473, 1.483], [1.473, 1.473]], "Si–Cl": [[2.04, 2.047], [2.04, 2.047]]}, "largest_move_in_the_slab_but_for_H_ang": {"Ag": 0.02}, "shortest_distance_to_its_periodic_images_ang": 8.18}, "parts_of_the_energy_eV": {"straining_the_slab": 0.0, "straining_the_adsorbate": 0.0, "joining_the_two_in_those_shapes": -0.48}, "rVV10's_term_within_the_whole_eV": -0.32, "bader_charges_e": {"net_on_the_adsorbate's_atoms": -0.03}, "dipole_of_the_free_adsorbate_debye": 1.12, "work_function_clean_and_covered_eV": [4.51, 4.08], "d_band_centre_of_the_clean_site_from_the_fermi_level_eV": {"Ag": -4.39}, "vibrations": {"about": "Harmonic and unscaled. The slab is fixed. Modes against the surface are rough, and those under 100 cm⁻¹ aren't listed.", "free_per_cm": [2277, 2264, 956, 874, 713, 596, 584, 522, 186], "adsorbed_per_cm": [2271, 2169, 913, 843, 699, 568, 562, 508, 183], "change_of_zero_point_energy_on_adsorption_eV": 0.0}, "other_relaxed_structures": [{"binding": "Its Cl is near enough to the surface's Ag for a long or partial bond.", "closest_bonds": ["adsorbate Cl (which had bonds to 1 Si) to surface Ag, 3.09 Å"], "energy_from_the_same_zero_eV": -0.43}], "structure": {"about": "In Å, from the slab's nearest atom, with z along the outward normal.", "cell_ang": [[11.53, 0.0, 0.0], [-5.765, 9.985, 0.0], [0.0, 0.0, 28.0]], "adsorbate": ["Si 0.00 1.18 3.49", "H 0.00 0.73 4.89", "H 0.01 0.07 2.51", "Cl 1.67 2.32 3.18", "Cl -1.68 2.31 3.18"], "nearest_atoms_of_the_slab": ["Ag 0.00 0.00 0.00", "Ag -1.45 2.51 0.01", "Ag 1.45 2.51 0.01", "Ag 2.89 0.00 0.00", "Ag -2.89 0.01 0.00", "Ag 1.44 -2.49 0.01", "Ag -1.44 -2.49 0.01", "Ag -4.33 2.51 0.00", "Ag 4.33 2.51 0.00", "Ag 2.88 5.01 0.00"]}}, "as_the_other_functionals_relaxed_it": {"rev-vdW-DF2": {"lattice_longer_by_percent": 0.8, "distance_from_its_Cl_to_Ag_ang": 3.32}, "vdW-DF2": {"lattice_longer_by_percent": 6.2, "distance_from_its_Cl_to_Ag_ang": 3.57}}, "orbital_levels_from_the_vacuum_eV": {"about": "An empty level within 1.2 eV of the vacuum is left out.", "r²SCAN+rVV10": {"free_adsorbate": {"highest_filled": -8.08}}}, "runs_below": "They are those on the slab with its adsorbate, and any that ran out of memory. The references' had like inputs, and are left out with their warnings. The first steps were stopped after six on purpose, which the DFT code can call a failure.", "run_times": ["relaxations with a learned potential, and not DFT (69 atoms): 12 s on one shared H100.", "search for poses with the learned potential PET-MAD-S 1.6.0 and D3 (69 atoms): 811 s on 16 vCPUs (AMD EPYC).", "r²SCAN+rVV10 first steps from several poses in the DFT code, 3 runs (69 atoms): 502 to 2,034 s each on 8 vCPUs (AMD EPYC, Intel Xeon).", "r²SCAN+rVV10 relaxation, 2 runs (69 atoms): 73 to 1,085 s each on 8 vCPUs (AMD EPYC, Intel Xeon).", "r²SCAN+rVV10 forces at displaced structures, for vibrations, in the DFT code (69 atoms): 2,281 s on 8 vCPUs (AMD EPYC).", "r²SCAN+rVV10 single point, 2 runs (69 atoms): 356 to 480 s each on 16 vCPUs (AMD EPYC).", "rev-vdW-DF2 relaxation (69 atoms): 322 s on 8 vCPUs (Intel Xeon).", "rev-vdW-DF2 single point (69 atoms): 183 s on 16 vCPUs (Intel Xeon).", "vdW-DF2 relaxation (69 atoms): 1,318 s on 8 vCPUs (Intel Xeon).", "vdW-DF2 single point (69 atoms): 224 s on 16 vCPUs (Intel Xeon)."]}